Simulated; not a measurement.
{"formula": "Hf2ON2", "space_group": "P1", "property": "point defect", "of": {"defect": "N on O's site", "site": ["O", "1a", 0.2181, 0.737, 0.2147]}, "method": {"name": "DD-RSH-CAM supercell at one k-point, with the atoms held where r²SCAN left them after a search in PBEsol, and corrected for its size", "program": "VASP 6.6.1, with our DFT code for the band gap and the permittivities, and pydefect 0.10.1 for the correction"}, "notes": ["Only the nearest neighbours are listed, so longer bonds may be left out.", "The remaining notes are on the crystal's structure and ground state.", "The gap in r²SCAN is typically 20 to 30% too narrow, by our tests."], "caution": "Some of these results are doubtful; see the notes after them.", "values": {"host_band_gap_eV": 3.55, "stable_charges": null, "transition_levels": [{"charges": "0/-1", "above_valence_band_eV": null, "below_conduction_band_eV": null}]}, "structure": {"cell": {"a": 8.689, "b": 8.705, "c": 8.704, "alpha": 109.6, "beta": 109.45, "gamma": 109.24}, "sites": [["Hf", "1a", 0, 0, 0], ["Hf", "1a", 0.0036, 0.509, 0.5024], ["Hf", "1a", 0.0485, 0.2622, 0.7332], ["Hf", "1a", 0.2193, 0.4714, 0.1884], ["Hf", "1a", 0.2426, 0.21, 0.4716], ["Hf", "1a", 0.2614, 0.7278, 0.9696], ["Hf", "1a", 0.2842, 0.9717, 0.7633], ["Hf", "1a", 0.4716, 0.1842, 0.2251], ["Hf", "1a", 0.4976, 0.427, 0.9391], ["Hf", "1a", 0.5028, 0.9376, 0.4332], ["Hf", "1a", 0.5329, 0.755, 0.7152], ["Hf", "1a", 0.7135, 0.4679, 0.6879], ["Hf", "1a", 0.7543, 0.712, 0.4826], ["Hf", "1a", 0.7638, 0.2411, 0.983], ["Hf", "1a", 0.7929, 0.9817, 0.2628], ["Hf", "1a", 0.966, 0.6921, 0.2267], ["O", "1a", 0.2181, 0.737, 0.2147], ["O", "1a", 0.2675, 0.2728, 0.2509], ["O", "1a", 0.4764, 0.4942, 0.7071], ["O", "1a", 0.5198, 0.995, 0.7045], ["O", "1a", 0.7063, 0.6915, 0.2039], ["O", "1a", 0.7351, 0.9845, 0.0087], ["O", "1a", 0.7841, 0.9939, 0.5165], ["O", "1a", 0.9798, 0.4867, 0.7519], ["N", "1a", 0.0088, 0.2545, 0.4631], ["N", "1a", 0.023, 0.7732, 0.5079], ["N", "1a", 0.0232, 0.9498, 0.2317], ["N", "1a", 0.2067, 0.9504, 0.9643], ["N", "1a", 0.2442, 0.1803, 0.7019], ["N", "1a", 0.2885, 0.71, 0.7361], ["N", "1a", 0.2988, 0.4987, 0.9874], ["N", "1a", 0.4777, 0.6789, 0.4401], ["N", "1a", 0.4879, 0.1847, 0.4888], ["N", "1a", 0.5248, 0.9567, 0.2013], ["N", "1a", 0.5279, 0.2348, 0.0209], ["N", "1a", 0.7202, 0.4496, 0.4306], ["N", "1a", 0.7634, 0.4649, 0.9413], ["N", "1a", 0.7921, 0.7531, 0.7483], ["N", "1a", 0.9758, 0.2032, 0.9232], ["N", "1a", 0.9959, 0.4529, 0.2464]], "relaxed_in": "r²SCAN", "starting_structure": "a calculated one from the Materials Project"}, "ground_state": {"method": "r²SCAN", "program": "our DFT code", "energy_above_hull_meV_per_atom": 0, "magnetic_order": "none"}, "notes_on_the_results": {"notes": ["Charges from +1 to −1 were calculated, in a supercell of 80 atoms whose images lie 10.0 Å apart. There, at one mean-value k-point, away from Γ, VASP relaxed twelve defect structures with PBEsol, and then, with r²SCAN, the best at each charge that the defect held. A relaxation stops, often at its first step in the second functional, once it is predicted to gain under 4 meV more in the first or 8 meV in the second, and that gain is counted. One that runs out of steps may have up to 50 meV left. The size correction (after Kumagai and Oba) uses a static permittivity of 23 to 25 by axis. Of three sites it is on the one that is lowest at a charge of −1, by 0.07 and 0.09 eV in PBEsol. Its other charges were started only there, and on another site its levels may differ. Of the eight sites that O has, only three were calculated.", "VASP then ran DD-RSH-CAM on two of the defect's structures and on the perfect cell, with the atoms held. Those are the states that were stable in r²SCAN or might become so, and the hybrid hasn't tested any other charge. The valence-band top is the perfect cell's highest level, moved by r²SCAN's step from its k-point to the true top, and the gap of 3.6 eV is DD-RSH-CAM's by our DFT code. These values leave out spin–orbit coupling, which hardly changes the ground state's gap. DD-RSH-CAM's share of exact exchange falls from 100% at short range to 15% at long range, which is the inverse of the crystal's electronic permittivity, and is half way between at 0.3 Å. Where a band edge is made of d levels whose shell isn't full, DD-RSH-CAM's gap can be far too wide: by 1 to 3 eV in the monoxides from MnO to NiO (Liu et al., 2020, J. Phys.: Condens. Matter 32, 015502). In our tests it is 0.7 eV too wide in TiO₂, whose shell is empty, and in LiCoO₂, whose cobalt has no moment, it is 6.5 eV where HSE06 gives 4.2.", "The study in r²SCAN has these doubts. A hole traps itself beside it by 0.22 eV, and in the perfect crystal by perhaps 0.23 eV, so the defect hardly binds it, and the energy and levels at a charge of 0 aren't counted. The hybrid ran only on its structures, so a level beside a charge of 0 isn't settled here either.", "As the Fermi level rises through the gap, the defect's charge seems to go from 0 to −1. (0/−1) isn't settled, and came out 0.48 eV above the valence-band top and 3.08 eV below the conduction-band bottom. No positive state was found to be stable in the gap (but no starting structure put a second hole into the first one's distortion).", "Counting from the valence-band top, the study from r²SCAN's energies, in HSE06's gap of 3.2 eV, has (0/−1) at 0.22 eV. That puts (0/−1) 2.94 eV below HSE06's conduction-band bottom. That study's energy at a charge of 0 isn't plain r²SCAN's, whose self-interaction tends to spread a carrier. The trapped hole's energy is taken from its orbital, as calculated in the same structure without that carrier. Not all of that study's levels are settled.", "At a charge of −1, it has 4 Hf at 2.10 to 2.18 Å, where O had 4 Hf at 2.14 to 2.27 Å. At a charge of 0, with one unpaired electron and 44% of the atoms' spin on one N, it has 4 Hf at 2.11 to 2.34 Å, where O had 4 Hf at 2.14 to 2.27 Å.", "Another form of this crystal is 2 meV per atom lower, so this one may be unstable to a distortion that this supercell can't hold."], "on_the_method": {"known_error": "This sort of defect wasn't checked systematically, but donors' levels deeper than 0.1 eV were 0.4 eV from measured ones on average, and anion vacancies' 0.2 eV."}}, "run_times": {"this_property": ["Our DFT code, r²SCAN DFPT permittivity and Born charges with their ground state (40 atoms, 3×3×3 k-mesh, further k-points of its own for the field's response): 2.9 min on 16 vCPUs (Intel Xeon).", "Our DFT code, RPA@r²SCAN dielectric matrix at one q-point with its ground state (40 atoms, 1 k-point, 2,118 empty bands, 100 eV screening cutoff): 1.9 min on 16 vCPUs (Intel Xeon).", "Our DFT code, DD-RSH-CAM single point (40 atoms, 3×3×3 k-mesh): 14 min on 32 vCPUs (Intel Xeon).", "Our DFT code, DD-RSH-CAM's screened stand-in single point with band energies (40 atoms, 3×3×3 k-mesh, bands at 1 k-point): 18 min on 32 vCPUs (Intel Xeon).", "Our DFT code, r²SCAN single point (40 atoms, 3×3×3 k-mesh): 23 s on 16 vCPUs (AMD EPYC).", "Our DFT code, HSE06 single point with band energies (40 atoms, 3×3×3 k-mesh, bands at 1 k-point): 13 min on 32 vCPUs (Intel Xeon).", "Our DFT code, r²SCAN single point with band energies (40 atoms, 48 k-points, bands at 4 k-points): 51 s on 16 vCPUs (AMD EPYC).", "Our DFT code, r²SCAN DFPT Γ-point phonons, permittivity and Born charges with their ground state (40 atoms, 3×3×3 k-mesh, further k-points of its own for the field's response): 11 min on 16 vCPUs (AMD EPYC).", "pydefect, finite-size charge corrections, 15 runs: 2 to 3 s each on 4 vCPUs, summing to 36 s.", "Its runs, timed or not, include those on the perfect crystal, and the semilocal search for the defect's structures."]}}